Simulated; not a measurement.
{"material": "amorphous SiO₂/largely crystalline HfO₂ with an oxide layer of 75% Po and 25% In", "family": "dipole layers between amorphous silica and largely crystalline hafnia", "design": {"dopant": "Po", "codopant": "In", "share": 25}, "added_cations_1e14_per_cm2": {"In": 1.81, "Po": 5.44}, "method": "Learned potentials made this structure. NEP89 quenched the two films, and PET-MAD relaxed them, and then, with every mass set to 25 u, melted the middle of the stack at 5000 K, held it at 3200 K for 4.5 ps, cooled it to 1400 K in 9 ps and then to 100 K, and relaxed it. r²SCAN at 500 eV (PAW, Γ point, dipole correction) then relaxed it for up to 12 steps, towards 0.12 eV/Å. Atoms tagged 0 stayed where the potentials put them, and those tagged 2 moved as one body. The undoped stacks' and crystalline oxides' values were calculated beforehand in the DFT code, with the same PAW files. A threshold shift is the vacuum step of a blank, which is the same stack with a layer of HfO₂, less this stack's.", "check_against_measurements": "This method missed its check: for six elements, differences between mean shifts were 0.32 V off, where 0.25 was allowed and predicting no change gives 0.44. That supports a large change's direction, and not its size. The other quantities are unchecked. No measured shift was compared for In. No measured shift was compared for Po.", "limits": "There is no silicon channel, gate metal or fixed charge, and the layer was put at the interface by hand. The potentials have no explicit long-range electrostatics. PET-MAD's energies favour large dipoles more than r²SCAN's do, so it probably exaggerates differences between layers. The slab's free faces can set its gap. The melt's height is fixed by an assumed volume for each oxide, which the added thickness mostly repeats.", "note": "This is one small glass. Its step scatters from glass to glass by 0.6 to 1.2 V, depending on the layer, so only the mean of many is a prediction. A state's shares are as the DFT code divides it among the atoms, and another division would give other shares.", "zero_of_the_shifts": "The blank only adds HfO₂ to HfO₂, which should shift nothing, yet its vacuum step lies 0.26 ± 0.05 V from that of the stack with no layer, for an unknown cause. So the zero of these shifts is unsure by about that much, and those from the blank were mostly more negative than the measured ones.", "threshold_shift_of_all_cells_V": {"mean": -0.716, "standard_error": 0.068, "cells": 125, "mean_from_the_stack_with_no_layer": -0.455}, "r2SCAN": {"vacuum_step_hafnia_less_silica_eV": -0.597, "slab_gap_eV": 3.269, "highest_filled_state_shares": {"Si": 0.0, "O": 0.95, "Hf": 0.05, "In": 0.0, "Po": 0.0}, "lowest_empty_state_shares": {"Si": 0.0, "O": 0.47, "Hf": 0.08, "In": 0.01, "Po": 0.44}, "threshold_shift_V": -1.019, "largest_force_left_eV_per_angstrom": 0.088, "dopants": {"In": {"effective_coordination_number": 5.02, "oxygen_bond_angstrom": 2.159, "share_of_its_oxygens_on_Si": 0.36, "share_of_its_oxygens_on_Hf": 0.45}, "Po": {"effective_coordination_number": 4.12, "oxygen_bond_angstrom": 2.12, "share_of_its_oxygens_on_Si": 0.24, "share_of_its_oxygens_on_Hf": 0.68}}, "Si_O_Si_bridges": 43, "oxygens_on_one_Si": 10, "O_O_bonds": 0}, "structure_from_the_learned_potentials": {"cell_angstrom": [10.5, 10.5, 29.0], "elements": "Si O Si O O O O O O Si O O O O Si Si O Si O Si O O O O Si O Si Si O O Si O O Si Si Si O O O Si O Si O O O Si Si Si Si O O O O O O O O O O O Si Si O O Si O O Si O O O O Hf O O O O O O O O O O O Hf Hf Hf O Hf O O O O O Hf Hf O O Hf O Hf O O O Hf O O O O Hf Hf O O Hf O O O O Hf Hf O O Hf Hf O O Hf O O Hf O O O Hf Hf O O O Hf O Hf O Hf O In Po O Po O O O O Po Po O O O O Po In O O O O Po O O", "tags": "11101010110010101110000110000110000010011010110111100110111000100001110011112122211211121222111221212222121122212221211121121112211112211221222211111111111111111111111", "positions_angstrom": [[6.189, 9.569, 10.433], [9.622, 1.245, 9.6], [0.172, 8.795, 12.625], [9.895, 1.526, 5.944], [1.209, 5.712, 20.333], [2.95, 8.216, 5.222], [4.313, 5.961, 12.82], [3.954, 6.67, 8.647], [9.024, 3.695, 10.559], [8.775, 2.109, 10.71], [7.539, 0.433, 5.176], [5.524, 9.154, 5.147], [7.172, 1.979, 10.728], [8.316, 4.594, 7.588], [4.712, 6.899, 14.092], [4.426, 3.384, 8.47], [5.107, 2.008, 12.413], [6.953, 5.329, 8.205], [1.362, 1.648, 10.563], [0.412, 2.685, 6.487], [1.203, 8.597, 7.133], [1.874, 0.763, 8.111], [1.94, 2.366, 6.071], [6.31, 6.73, 7.599], [7.213, 5.448, 13.732], [10.326, 4.081, 5.922], [7.068, 9.426, 5.617], [8.041, 10.284, 8.217], [0.317, 2.795, 8.116], [5.604, 8.322, 9.629], [0.68, 1.322, 12.043], [9.375, 7.399, 7.167], [2.1, 6.208, 6.716], [9.219, 7.242, 5.55], [4.06, 9.236, 5.876], [2.875, 1.327, 6.921], [1.339, 2.425, 13.066], [3.12, 4.274, 8.141], [8.546, 5.795, 5.225], [8.495, 5.205, 10.802], [6.26, 9.241, 11.997], [1.636, 7.568, 5.943], [6.429, 6.924, 13.977], [5.764, 4.244, 8.116], [7.407, 5.664, 9.714], [5.546, 1.855, 10.863], [8.265, 1.59, 6.052], [5.113, 7.697, 8.246], [0.591, 6.969, 10.357], [4.674, 2.938, 10.013], [7.599, 9.967, 9.72], [0.289, 7.352, 5.017], [3.415, 0.221, 5.878], [9.879, 6.013, 10.79], [1.073, 7.72, 11.713], [9.588, 9.929, 7.881], [7.792, 5.444, 12.217], [5.191, 0.366, 10.302], [4.729, 4.483, 18.078], [7.849, 1.303, 7.631], [10.303, 8.498, 7.931], [2.657, 5.803, 8.191], [1.594, 6.093, 9.415], [7.112, 9.356, 7.249], [8.732, 4.411, 6.044], [4.313, 8.902, 7.428], [8.168, 8.371, 5.016], [0.696, 1.53, 9.07], [9.128, 8.886, 12.166], [0.002, 8.169, 9.464], [4.19, 2.051, 7.567], [7.878, 3.098, 5.551], [2.723, 0.99, 19.598], [2.638, 1.269, 17.407], [0.069, 1.387, 18.648], [8.954, 2.62, 17.191], [1.072, 4.228, 23.983], [8.179, 8.921, 15.574], [4.574, 4.228, 23.983], [1.073, 9.477, 23.984], [9.825, 1.819, 21.974], [7.18, 3.181, 19.458], [6.567, 9.966, 18.8], [8.073, 9.476, 23.983], [6.359, 5.172, 19.004], [10.261, 8.459, 16.116], [6.395, 8.334, 20.067], [4.575, 9.477, 23.984], [9.139, 4.786, 16.603], [6.324, 9.794, 22.164], [6.322, 1.821, 21.974], [9.825, 9.794, 22.163], [2.263, 4.292, 17.31], [4.105, 3.16, 15.236], [9.143, 2.822, 19.211], [2.823, 8.326, 23.554], [4.57, 7.037, 23.921], [2.849, 6.726, 18.424], [9.825, 3.077, 23.556], [10.255, 3.554, 15.215], [4.574, 5.662, 22.453], [8.076, 4.228, 23.984], [8.076, 7.035, 23.924], [4.575, 1.787, 23.931], [2.934, 4.89, 19.345], [2.823, 4.546, 22.165], [4.106, 8.371, 13.92], [2.771, 9.63, 18.661], [9.825, 4.541, 22.161], [6.324, 3.077, 23.557], [9.825, 8.326, 23.555], [0.713, 10.431, 16.023], [1.074, 7.035, 23.928], [4.575, 0.415, 22.458], [2.818, 7.072, 21.97], [3.02, 2.906, 19.322], [1.075, 1.786, 23.93], [6.26, 7.096, 18.668], [2.948, 9.777, 16.591], [2.731, 7.995, 19.917], [2.826, 1.824, 21.976], [5.462, 1.665, 17.768], [9.859, 9.961, 19.67], [2.824, 3.079, 23.558], [1.084, 0.342, 20.465], [6.224, 10.344, 14.371], [3.932, 2.95, 17.157], [6.325, 4.544, 22.166], [6.325, 7.07, 21.972], [6.289, 1.341, 19.614], [8.278, 0.836, 20.184], [4.553, 0.727, 20.364], [0.703, 8.387, 20.072], [8.075, 0.412, 22.456], [1.073, 5.664, 22.454], [8.489, 5.358, 14.685], [0.143, 8.318, 14.148], [8.074, 1.785, 23.926], [1.075, 0.414, 22.457], [9.683, 9.239, 17.882], [8.076, 5.661, 22.454], [9.827, 7.07, 21.972], [6.324, 8.327, 23.554], [2.825, 9.798, 22.167], [7.63, 8.831, 13.542], [4.447, 10.303, 13.333], [4.903, 9.227, 16.644], [0.341, 4.269, 13.473], [4.227, 6.229, 15.447], [7.41, 5.075, 17.338], [4.564, 5.503, 20.358], [6.162, 4.23, 13.888], [4.178, 3.933, 13.385], [0.529, 1.836, 16.68], [8.046, 5.689, 20.36], [1.863, 8.16, 16.262], [0.93, 10.279, 12.442], [1.99, 5.046, 14.239], [9.807, 6.73, 19.679], [2.335, 6.118, 16.306], [8.478, 8.507, 20.22], [10.304, 6.469, 16.617], [9.564, 1.674, 12.082], [3.395, 0.373, 14.934], [6.613, 10.217, 16.586], [4.505, 8.563, 20.484], [9.888, 4.519, 18.637]]}, "structure_after_r2SCAN": {"cell_angstrom": [10.5, 10.5, 29.0], "elements": "Si O Si O O O O O O Si O O O O Si Si O Si O Si O O O O Si O Si Si O O Si O O Si Si Si O O O Si O Si O O O Si Si Si Si O O O O O O O O O O O Si Si O O Si O O Si O O O O Hf O O O O O O O O O O O Hf Hf Hf O Hf O O O O O Hf Hf O O Hf O Hf O O O Hf O O O O Hf Hf O O Hf O O O O Hf Hf O O Hf Hf O O Hf O O Hf O O O Hf Hf O O O Hf O Hf O Hf O In Po O Po O O O O Po Po O O O O Po In O O O O Po O O", "tags": "11101010110010101110000110000110000010011010110111100110111000100001110011112122211211121222111221212222121122212221211121121112211112211221222211111111111111111111111", "positions_angstrom": [[6.277, 9.518, 10.504], [9.673, 1.19, 9.606], [0.419, 8.726, 12.653], [9.895, 1.526, 5.944], [1.727, 5.229, 20.392], [2.95, 8.216, 5.222], [4.844, 5.78, 12.592], [3.954, 6.67, 8.647], [9.187, 3.638, 10.503], [8.876, 2.072, 10.732], [7.539, 0.433, 5.176], [5.524, 9.154, 5.147], [7.265, 1.984, 10.782], [8.316, 4.594, 7.588], [5.076, 6.676, 13.899], [4.426, 3.384, 8.47], [5.203, 2.052, 12.466], [6.967, 5.31, 8.259], [1.426, 1.637, 10.533], [0.412, 2.685, 6.487], [1.203, 8.597, 7.133], [1.874, 0.763, 8.111], [1.94, 2.366, 6.071], [6.344, 6.739, 7.694], [7.579, 5.248, 13.842], [10.326, 4.081, 5.922], [7.068, 9.426, 5.617], [8.041, 10.284, 8.217], [0.317, 2.795, 8.116], [5.58, 8.347, 9.671], [0.821, 1.27, 12.028], [9.375, 7.399, 7.167], [2.1, 6.208, 6.716], [9.219, 7.242, 5.55], [4.06, 9.236, 5.876], [2.875, 1.327, 6.921], [1.536, 2.325, 13.047], [3.12, 4.274, 8.141], [8.546, 5.795, 5.225], [8.612, 5.116, 10.81], [6.488, 9.105, 12.039], [1.636, 7.568, 5.943], [6.794, 6.733, 14.063], [5.764, 4.244, 8.116], [7.454, 5.562, 9.783], [5.628, 1.867, 10.921], [8.265, 1.59, 6.052], [5.114, 7.708, 8.282], [0.633, 6.964, 10.343], [4.743, 2.88, 9.995], [7.637, 9.944, 9.723], [0.289, 7.352, 5.017], [3.415, 0.221, 5.878], [9.929, 6.022, 10.813], [1.245, 7.679, 11.658], [9.588, 9.929, 7.881], [8.024, 5.207, 12.291], [5.289, 0.329, 10.489], [5.235, 4.092, 18.111], [7.849, 1.303, 7.631], [10.303, 8.498, 7.931], [2.657, 5.803, 8.191], [1.592, 6.059, 9.394], [7.112, 9.356, 7.249], [8.732, 4.411, 6.044], [4.313, 8.902, 7.428], [8.168, 8.371, 5.016], [0.721, 1.532, 9.064], [9.36, 8.798, 12.25], [0.02, 8.16, 9.461], [4.19, 2.051, 7.567], [7.878, 3.098, 5.551], [3.258, 0.596, 19.703], [3.106, 0.886, 17.526], [0.65, 1.061, 18.783], [9.438, 2.157, 17.323], [1.632, 3.76, 24.053], [8.575, 8.633, 15.636], [5.133, 3.761, 24.053], [1.633, 9.01, 24.054], [10.385, 1.351, 22.044], [7.684, 2.751, 19.541], [7.094, 9.538, 18.874], [8.633, 9.009, 24.053], [6.865, 4.727, 19.094], [10.63, 8.122, 16.145], [6.96, 7.883, 20.168], [5.134, 9.009, 24.053], [9.571, 4.383, 16.684], [6.884, 9.326, 22.234], [6.882, 1.353, 22.044], [10.384, 9.326, 22.233], [2.749, 3.878, 17.364], [4.577, 2.67, 15.336], [9.666, 2.431, 19.316], [3.382, 7.859, 23.624], [5.13, 6.569, 23.991], [3.354, 6.325, 18.486], [10.384, 2.61, 23.626], [10.49, 3.119, 15.244], [5.134, 5.194, 22.523], [8.635, 3.76, 24.054], [8.636, 6.568, 23.994], [5.135, 1.319, 24.0], [3.461, 4.482, 19.407], [3.383, 4.078, 22.235], [4.489, 8.162, 13.926], [3.286, 9.229, 18.757], [10.384, 4.074, 22.231], [6.884, 2.609, 23.627], [10.384, 7.858, 23.625], [1.123, 10.082, 16.185], [1.633, 6.568, 23.998], [5.135, -0.053, 22.528], [3.378, 6.605, 22.04], [3.586, 2.508, 19.404], [1.634, 1.319, 23.999], [6.873, 6.653, 18.753], [3.339, 9.374, 16.696], [3.278, 7.594, 20.0], [3.385, 1.357, 22.045], [5.99, 1.22, 17.843], [10.413, 9.531, 19.756], [3.383, 2.611, 23.628], [1.641, -0.115, 20.539], [6.556, 10.172, 14.487], [4.448, 2.522, 17.245], [6.885, 4.077, 22.235], [6.884, 6.602, 22.042], [6.837, 0.912, 19.734], [8.827, 0.411, 20.24], [5.097, 0.293, 20.431], [1.24, 7.933, 20.136], [8.635, -0.056, 22.526], [1.633, 5.196, 22.524], [8.929, 5.141, 14.712], [0.514, 8.21, 14.16], [8.634, 1.318, 23.996], [1.635, -0.054, 22.527], [10.19, 8.801, 17.979], [8.636, 5.193, 22.524], [10.387, 6.602, 22.042], [6.883, 7.859, 23.624], [3.385, 9.33, 22.236], [7.888, 8.662, 13.616], [4.782, 10.143, 13.477], [5.306, 8.857, 16.709], [0.493, 4.067, 13.589], [4.483, 5.738, 15.119], [7.836, 4.596, 17.37], [5.114, 5.061, 20.416], [6.541, 4.046, 14.11], [4.538, 3.862, 13.678], [1.033, 1.484, 16.798], [8.612, 5.21, 20.423], [2.263, 7.771, 16.295], [1.104, 10.23, 12.421], [2.092, 4.851, 14.394], [10.35, 6.304, 19.772], [2.664, 5.728, 16.372], [9.033, 8.076, 20.316], [10.7, 6.109, 16.664], [9.701, 1.644, 12.093], [3.682, 0.028, 15.07], [6.993, 9.874, 16.738], [5.065, 8.128, 20.544], [10.382, 4.127, 18.645]]}, "run_times": ["melt and quench of 2 cells with the learned potential PET-MAD, 64 runs (167 atoms): 2,156 to 4,934 s each on 4 vCPUs (AMD EPYC, Intel Xeon).", "r²SCAN relaxation, 125 runs (167 atoms): 555 to 2,486 s each on 16 vCPUs (AMD EPYC, Intel Xeon).", "HSE06 single point, 4 runs (167 atoms): 668 to 1,699 s each on 16 vCPUs (AMD EPYC, Intel Xeon)."]}